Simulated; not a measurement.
{"formula": "MnNi4Sn", "space_group": "C2/m", "property": "relaxed structure and formation energy", "method": {"name": "r²SCAN", "program": "dft", "known_error": "On magnetic metals in our tests, it missed measured formation enthalpies by 0.08 eV per atom and volumes by 2% on average. Its competing phases and elements may have used any of our builds. Put on one zero, their energies agreed within 0.13 meV per atom in nine of ten, but about one magnetic run in fifty ended in another state."}, "notes": ["A learned potential took the relaxation's first steps, and DFT finished it. No distortion of lower symmetry was looked for, except any that an order of spins or orbitals brings, so the crystal may be unstable against one.", "The values with spin–orbit coupling rest on a further run, with no atom moved and the spins started along c. All the others leave it out.", "The hull is built from a list of measured and predicted phases of these elements, in the same method. Most of those were relaxed by a learned potential and then loosely by DFT, which in a few left the potential's cell as it was.", "In our tests the cohesive energies of 22 transition metals missed by 0.4 eV per atom on average, and a compound carries its elements' errors in proportion.", "The states at the Fermi level are averaged over about 0.1 eV.", "A label such as Ni1 counts that element's sites, in the structure's order.", "Our list of phases has no other structure of this formula, so none was compared.", "r²SCAN puts grey tin, the reference for Sn, about 0.1 eV per atom too far below white tin, the metal (against the real difference in Mehl et al., arXiv:2010.07168). So a metal's formation energy can be about 0.1 eV too high for each Sn atom, as our fit to measured intermetallics also finds, with a wide scatter. That changes its energy above the hull only where elemental Sn is a competing phase.", "r²SCAN can give a metal moments that are too large, or that the real one lacks, and can choose the wrong order."], "structure": {"cell": {"a": 8.216, "b": 3.516, "c": 5.459, "beta": 108.52}, "sites": [["Mn", "2a", 0, 0, 0], ["Ni", "4i", 0.3293, 0, 0.151], ["Ni", "4i", 0.3334, 0, 0.6831], ["Sn", "2c", 0, 0, 0.5]], "relaxed_in": "r²SCAN", "before_relaxation": {"source": "a calculated one from the Alexandria database", "space_group": "C2/m", "cell": {"a": 8.239, "b": 3.593, "c": 5.418, "beta": 108.27}, "sites": [["Mn", "2a", 0, 0, 0], ["Ni", "4i", 0.3286, 0, 0.1505], ["Ni", "4i", 0.3347, 0, 0.6835], ["Sn", "2c", 0, 0, 0.5]]}}, "values": {"formation_energy_eV_per_atom": -0.12, "energy_above_hull_meV_per_atom": 96, "cohesive_energy_eV_per_atom": 4.3, "band_gap_eV": 0.0, "states_at_fermi_level_per_eV_per_atom": 0.51, "unenhanced_sommerfeld_coefficient_mJ_per_K2_per_mol_of_atoms": 1.19, "density_g_per_cm3": 9.07, "volume_Å3_per_atom": 12.46, "magnetic_order": "antiferromagnetic", "kind_of_order_is_decided_in_this_method": true, "net_moment_μB_per_formula_unit": 0.0, "formation_energy_with_spin_orbit_eV_per_atom": -0.119, "band_gap_with_spin_orbit_eV": 0.0, "states_at_fermi_level_with_spin_orbit_per_eV_per_atom": 0.51, "dimensions_of_bonding": 3, "is_polar": false, "nearest_neighbours_Å": {"Ni–Ni": 2.48, "Mn–Ni": 2.54, "Ni–Sn": 2.6}, "neighbours": {"Mn": "10 Ni (8 at 2.54 and 2 at 2.57 Å) and 2 Sn at 2.73 Å [cuboctahedron]", "Ni1": "7 Ni at 2.48 to 2.89 Å, 3 Mn (2 at 2.54 and 1 at 2.57 Å) and 2 Sn at 2.64 Å [cuboctahedron]", "Ni2": "2 Mn at 2.54 Å, 7 Ni at 2.54 to 2.89 Å and 3 Sn (1 at 2.60 and 2 at 2.61 Å) [cuboctahedron]", "Sn": "10 Ni (2 at 2.60, 4 at 2.61 and 4 at 2.64 Å) and 2 Mn at 2.73 Å [cuboctahedron]"}, "shortest_distances_of_other_pairs_Å": {"Mn–Mn": 3.52, "Sn–Sn": 3.52}, "lowest_mixture_of_other_formulas": [{"formula": "MnNi3", "space_group": "Pm-3m", "share_of_atoms": 0.5, "formation_energy_eV_per_atom": -0.203, "structure_is_from": "the Materials Project"}, {"formula": "Ni3Sn2", "space_group": "Pnma", "share_of_atoms": 0.417, "formation_energy_eV_per_atom": -0.215, "structure_is_from": "the Materials Project"}, {"formula": "MnNi", "space_group": "Pm-3m", "share_of_atoms": 0.083, "formation_energy_eV_per_atom": -0.292, "structure_is_from": "the Materials Project"}], "energy_above_that_mixture_meV_per_atom": 96}, "notes_on_the_results": {"notes": ["The formation energy is relative to antiferromagnetic δ-Mn (lower in r²SCAN than its usual form), ferromagnetic fcc Ni and grey Sn."]}, "run_times": {"relaxation_and_ground_state": ["The learned potential PET-OMat, first guess at the structure, which DFT may not use (6 atoms): 12 s on 4 vCPUs (AMD EPYC).", "r²SCAN single point, 6 runs (6 atoms, spin-polarised): from 8 s (120 k-points) to 31 s (576 k-points, light settings) on 4 vCPUs, summing to 2.1 min.", "r²SCAN single point, 9 runs (spin-polarised): from 7 s (12 atoms, 240 k-points, light settings) to 52 s (24 atoms, 180 k-points, light settings) on 16 vCPUs, summing to 2.9 min.", "r²SCAN relaxation, 3 runs (spin-polarised): from 20 s (6 atoms, 1,280 k-points, 4 steps) to 32 s (6 atoms, 576 k-points, 6 steps) on 16 vCPUs, summing to 77 s.", "r²SCAN single point with band energies (12 atoms, 560 k-points, bands at 415 k-points, spin-polarised): 26 s on 16 vCPUs (AMD EPYC).", "r²SCAN single point with density of states (12 atoms, 150 k-points, 1,200-point k-mesh for the density of states, spin-polarised): 28 s on 16 vCPUs (AMD EPYC).", "r²SCAN+SOC single point with density of states (12 atoms, 150 k-points, 1,200-point k-mesh for the density of states): 1.7 min on 16 vCPUs (Intel Xeon).", "Together these used 2.0 vCPU-hours."]}}